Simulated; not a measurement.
{"film": "amorphous Ga₂O₃", "guest": "W", "method": "Plane-wave PAW DFT in our DFT code, at Γ, in fixed periodic cells with one added atom of the guest. Many starts were proposed by a learned potential, and r²SCAN found every structure here, with a cutoff of 330 eV, coarse grids and a held total spin. Energies are single points at those structures, with a free spin and the program's search for lower electronic states, in r²SCAN, r²SCAN+rVV10 and PBEsol at 570 eV, and in HSE06 and DD-PBE0 at 510 eV. (The cutoffs are smooth, and the program's warnings quote their upper ends, 10% higher.) Another method may prefer another site, spin or path than r²SCAN's. DD-PBE0 is PBE0 with 1/ε∞ of exact exchange, here 0.29. A full shell with a wide gap was tested for a magnetic state only in r²SCAN. There is no spin–orbit coupling, and no thermal or zero-point term. A cell's highest filled and lowest empty Kohn–Sham levels are given where they lie at the guest, shifted for its images, which can put them outside the gap.", "cells": "The film is modelled by 6 periodic cells, with no surface, which were chosen from 8 for a low energy and a wide gap. First the learned potential PET-MAD-S 1.6 quenched them from the melt at a median rate of about 50 K/ps, with springs to keep hot anions from pairing. r²SCAN, in an earlier build of our DFT code, then aged each by keeping whichever of over 100 local disturbances lowered it, and r²SCAN+rVV10 relaxed it to zero stress. This record uses 2 of them.", "check_against_measurements": "We found no measured energy of solution or charge level to check these against. Ten ions' bonds in silica, two silicate glasses and As₂Se₃ were a mean of 3.7% from those in X-ray absorption, and mostly too long, which missed our mark of 3%. The measured ions have compensating charges nearby, which these lack, and six are in a glass of another composition.", "known_errors": "Cells scatter by a median 0.14 eV, and in 10 trials another seed's first search moved the stablest energy by a mean of 0.15 eV (each about 6% of a typical one), and at worst by 0.65 eV. In cells four times as large, 9 energies at charge +1 moved by a mean of 0.02 eV (about 1%), 16 at +2 by 0.10 eV (2%), and 10 at higher charges by 0.25 eV (5%), and at worst by 0.53 eV. About a tenth of charged sites have a potential that is centred away from the guest, and can be further off. VASP's r²SCAN, at the same structures, differed from 21 energies of solution by a mean of 0.04 eV (1.5%). A search twice as hard found a site over 0.1 eV lower for 16 of 81 charges, and ended that much higher for 3. Real films have rarer and deeper sites, and other defects, than a few small cells do, and their density may differ.", "film_alone": {"atoms_in_a_cell": {"Ga": 42, "O": 63}, "density_g_per_cm3": 5.33, "r²SCAN_permittivity_at_Γ_as_a_median_of_three_cells": {"static": 11.27, "optical": 3.47}, "gap_at_Γ_eV": {"r²SCAN": 2.6, "r²SCAN+rVV10": 2.55, "PBEsol": 1.95, "HSE06": 3.78, "DD-PBE0": 4.93}}, "definitions": "An energy of solution is that of moving one atom from its own crystal (bcc W, relaxed in each semilocal method on a dense mesh), or from the vacuum, to the lowest site found in a cell. Any electrons go to or from the middle of that method's gap. A real contact sets another Fermi level, and each eV higher adds the charge × 1 eV, so a negative energy needn't mean that the metal dissolves. A charge is the whole cell's, and needn't be the guest's oxidation state. Its images are corrected by Kumagai and Oba's scheme. Charges from 0 to +5 were tried. A learned potential relaxed over 100 starts in a cell, in its voids and its bonds, and at each charge r²SCAN relaxed the lowest few and some others. The guest replaces no atom, so a slow reaction with the film could end lower. A charge has values only if r²SCAN leaves no loose electron, hole or spin in the film in at least half of the cells, though the film's own bonds may take up or give a pair of electrons. A level under 0 or over the gap lies in a band. Two of the film's atoms count as bonded up to 0.33 Å over their covalent radii's sum, unless both are Si, Ge, B or P and they share two or more N, O or C neighbours. A bond is listed as broken or made only if their distance also changes by over 0.5 Å, and a metal's contacts with metals, Si or Ge aren't listed.", "stablest_charge_at_mid-gap": {"r²SCAN": "+5", "r²SCAN+rVV10": "+5", "PBEsol": "+5", "HSE06": "+5", "DD-PBE0": "+5"}, "its_mean_energy_of_solution_eV": {"from_its_crystal": {"r²SCAN": -2.48, "r²SCAN+rVV10": -2.69, "PBEsol": -2.57}, "from_the_free_atom": {"r²SCAN": -10.41, "r²SCAN+rVV10": -11.04, "PBEsol": -11.71, "HSE06": -11.16, "DD-PBE0": -11.47}}, "references'_moments_μB": {"the_free_atom": 6.0}, "methods_agree_on": {"the_sign_from_its_crystal": true, "the_sign_from_the_free_atom": true}, "by_charge": {"+5": {"mean_from_its_crystal_eV": {"r²SCAN": -2.48, "r²SCAN+rVV10": -2.69, "PBEsol": -2.57}, "mean_from_the_free_atom_eV": {"r²SCAN": -10.41, "r²SCAN+rVV10": -11.04, "PBEsol": -11.71, "HSE06": -11.16, "DD-PBE0": -11.47}, "r²SCAN_lowest_sites": {"cell 1": {"from_its_crystal_eV": -2.44, "charge_correction_in_that_eV": 3.06, "film's_bonds_changed": {"broken": {"Ga–O": 18}, "made": {"Ga–O": 10}}, "neighbours_Å": "O 1.77, O 1.78, O 1.84, O 1.95, O 2.00", "guest's_Bader_charge_e": 3.11, "cell's_moment_μB": 1.0, "guest's_Hirshfeld_moment_μB": 0.06, "atoms_within_3.6_Å_of_the_guest_xyz": "O -1.11 0.01 1.38; O 1.38 -1.11 0.22; O -0.89 -1.07 -1.19; O 1.13 1.34 0.86; O -0.13 1.41 -1.42; Ga 2.63 0.23 1.50; O -0.44 -2.52 2.03; Ga -0.69 0.75 -3.12; Ga 0.95 2.97 -1.57; Ga -2.87 0.08 2.09; O 0.94 -0.12 -3.44; Ga 1.40 -2.70 1.92; Ga 0.99 2.55 2.34"}, "cell 2": {"from_its_crystal_eV": -2.52, "charge_correction_in_that_eV": 2.98, "film's_bonds_changed": {"broken": {"Ga–O": 46}, "made": {"Ga–O": 42}}, "neighbours_Å": "O 1.84, O 1.96, O 2.00, O 2.01, O 2.04, O 2.06", "guest's_Bader_charge_e": 2.86, "cell's_moment_μB": 1.0, "guest's_Hirshfeld_moment_μB": 0.75, "highest_filled_level": {"over_the_film's_valence_edge_eV": 0.56, "share_on_the_guest": 0.59}, "atoms_within_3.6_Å_of_the_guest_xyz": "O -0.70 -1.35 1.03; O 1.83 -0.37 0.60; O 0.59 -1.01 -1.63; O 0.00 1.06 1.71; O 0.74 1.67 -0.90; O -1.88 0.27 -0.79; Ga 2.30 -1.41 -0.92; Ga 1.89 0.86 2.33; Ga -0.29 -1.38 2.86; Ga -2.29 2.09 -0.87; Ga -2.84 -1.23 -1.37; Ga 2.75 1.91 -0.54; Ga -0.83 2.64 2.03; O 3.04 0.42 -1.64; O 2.32 2.33 1.23; Ga 0.44 2.48 -2.56"}}}}, "charges_with_no_value": {"0": "In r²SCAN an electron lies in the film, away from the guest, in most or all of the cells.", "+1": "In r²SCAN an electron lies in the film, away from the guest, in most or all of the cells.", "+2": "In r²SCAN an electron lies in the film, away from the guest, in most or all of the cells.", "+3": "In r²SCAN an electron lies in the film, away from the guest, in most or all of the cells.", "+4": "In r²SCAN an electron lies in the film, away from the guest, in most or all of the cells."}, "doubts": ["The cells are too small for a higher charge, which may be stabler.", "Some of these results are doubtful; see the notes after them."], "notes_on_the_results": {"doubts": ["At charge +5 in cell 1, in PBEsol, an electron lies in the film, away from the guest.", "At charge +5 in cell 1, in r²SCAN, r²SCAN+rVV10, HSE06 and DD-PBE0, much of the spin lies in the film, away from the guest.", "At charge +5 in cell 2, the program questions the state or energy in PBEsol (changed_orbitals)."]}, "run_times": ["the guest's starting places, by geometry alone, 2 runs: 4 s each on 4 vCPUs (AMD EPYC 9755).", "relaxations with a learned potential, and not DFT, 24 runs (106 atoms): 5 to 26 s each on one shared H100.", "relaxations at each charge, in r²SCAN at the searches' cutoff, in our DFT code, 2 runs (106 atoms): 170 to 246 s each on one H100.", "relaxations at each charge, in r²SCAN at the searches' cutoff, in our DFT code, 2 runs (106 atoms): 1,942 to 3,219 s each on 4 vCPUs (AMD EPYC 9755).", "single points in r²SCAN, then r²SCAN+rVV10, then PBEsol, with the search for lower states, in our DFT code, 10 runs (105 to 106 atoms): 54 to 283 s each on 8 vCPUs (AMD EPYC, AMD EPYC 9755).", "single points in HSE06, then DD-PBE0, with the search for lower states, in our DFT code, 2 runs (105 atoms): 13 s each on one H200.", "single points in HSE06, then DD-PBE0, with the search for lower states, in our DFT code, 8 runs (106 atoms): 24 to 42 s each on one H100.", "relaxations of the film with the guest taken out, in r²SCAN at the searches' cutoff, in our DFT code, 2 runs (105 atoms): 517 to 550 s each on 4 vCPUs (AMD EPYC 9755).", "single points in r²SCAN, with the search for lower states, in our DFT code, 2 runs (105 atoms): 184 to 193 s each on 8 vCPUs (AMD EPYC 9755).", "the free atom in r²SCAN, in our DFT code (1 atoms): 44 s on 8 vCPUs (AMD EPYC).", "the free atom in r²SCAN+rVV10, in our DFT code (1 atoms): 45 s on 8 vCPUs (AMD EPYC).", "the free atom in PBEsol, in our DFT code (1 atoms): 18 s on 8 vCPUs (AMD EPYC).", "the free atom in HSE06, in our DFT code (1 atoms): 46 s on 8 vCPUs (AMD EPYC).", "the free atom in DD-PBE0, in our DFT code (1 atoms): 140 s on 8 vCPUs (Intel Xeon).", "the guest's own crystal, relaxed in r²SCAN, in our DFT code (1 atoms): 10 s on 8 vCPUs (AMD EPYC).", "the guest's own crystal, relaxed in r²SCAN+rVV10, in our DFT code (1 atoms): 9 s on 8 vCPUs (AMD EPYC).", "the guest's own crystal, relaxed in PBEsol, in our DFT code (1 atoms): 8 s on 8 vCPUs (AMD EPYC)."]}